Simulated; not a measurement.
{"step": "CH2CC* → CHCC* + H*", "face": "TaSi₂(10-12)", "about": "Part of a network of reactions for the thermal atomic layer deposition of TaSi2 on itself. The slab was cut from the crystal at rev-vdW-DF2's lattice (a = 4.800, c = 6.586 Å), and is 7.6 Å thick, with its lowest 52% of atoms held and Si outermost. In rev-vdW-DF2 it had the lowest surface energy of 24 endings of 6 low-index faces that aren't polar, each in its smallest cell, at chemical potentials midway between those of the film's equilibria with its two neighbouring solids. In rev-vdW-DF2's tests of this slab with Cl, CO and an adatom, a finer k-mesh than the energies' moved an energy of adsorption by up to 0.009 eV (0.6%), a wider cell (where the site was the same) by 0.01 eV (0.7%), and more held layers by 0.06 eV (3.8%), where the percentages are of those energies' mean size.", "method": "Plane-wave PAW DFT in our DFT code. rev-vdW-DF2 made the structures and vibrations, from starts that learned potentials proposed, and r²SCAN+rVV10, optB88-vdW and RPBE are single points on those structures. optB88-vdW is close kin to rev-vdW-DF2, so their agreement shows little, and RPBE has no dispersion, so it binds large fragments too weakly. A star marks what is adsorbed. Each fragment is alone in its cell on a clean face, where a film that grows is crowded and rough. Energies are electronic, with no zero-point energy unless they say so. The slab is Ta27Si60, with its lowest 45 atoms held, in a cell of 1.53 nm² by 22.5 Å, with a dipole correction. Its k-mesh is 2×2 shifted for structures and 3×3 shifted for energies, which are extrapolated from a Gaussian smearing of 0.2 eV. Each energy had a search for lower electronic states. rev-vdW-DF2's also tested for a magnet, and the other methods have spin only where it found one. Wavenumbers are with the slab held still, so by the reduced mass the stretch of a bond to one of its atoms is too low, by up to about half where that atom is much the lighter. Reactants and products are each at their lowest found, and apart, from runs that aren't among those timed here. Atoms count as bonded within 1.22 times the sum of their covalent radii plus 0.1 Å, and hollows of different stacking aren't told apart.", "search": "The learned potential PET-MAD began 18 scans and 40 guesses with the bonds half made, and refined the lowest, which it also tried at 24 other places. Another learned potential climbed from 32 copies of the lowest tops. DFT tried 4 of the lowest paths, and a lower one may exist. Moves between sites and conformers are taken to be faster than the step. One calculator jumped between all these structures, which is the likely cause of any warning on its trajectory's energy.", "known_errors": ["Against 15 barriers of small molecules on Ru, Rh, Ir and NiAl, derived from measurements (three are those of functionals that match molecular beams, one of them RPBE), the mean absolute error was 0.41 eV (46% of the mean size) in rev-vdW-DF2, 0.50 (55%) in r²SCAN+rVV10, 0.35 (39%) in optB88-vdW and 0.16 (18%) in RPBE. On average rev-vdW-DF2 put the 7 from the gas 0.56 eV (77%) too low, the 5 splittings on the surface 0.29 eV (31%) too low and the 3 recombinations 0.28 eV (22%) too high. In rev-vdW-DF2, 29 differences between them of over 0.2 eV (0.87 on average) were 58% off, and 86% had the right sign. So rev-vdW-DF2 missed our pass mark (0.2 eV and 25%, with differences under 50% off and 85% right in sign). RPBE met it. Trends between faces are barely tested. No measured case had a halogen, a precursor or a large ligand, or was on Mo or a silicide.", "A random 162 steps were searched again on PET-MAD alone, about three times as hard and from another seed. In rev-vdW-DF2 its top was over 0.1 eV lower (about 14% of a typical barrier) in 24, and that much higher in 11. Only 10 of the lower ones were converged saddles that lead to the products, and those were at most 0.5 eV lower.", "As a test of the program alone, VASP made r²SCAN+rVV10 single points on the same structures for 1099 steps of smaller fragments without spin. Its barriers differed from our DFT code's by a mean 0.004 eV (0.6% of their mean size), and by at most 0.03."], "outcome": "The top is a saddle that was converged on DFT's forces, with a negative curvature along its mode. DFT relaxations from its two sides gave the structures before and after it. Those could stop at 0.05 eV/Å, so either may be a shelf and no true minimum.", "top_above_the_reactants_eV": {"rev-vdW-DF2": 0.7, "r²SCAN+rVV10": 0.8, "optB88-vdW": 0.74, "RPBE": 0.74, "range": "0.10 eV, 13% of their mean size (0.10 eV without RPBE)"}, "reaction_energy_eV": {"rev-vdW-DF2": -0.18, "r²SCAN+rVV10": -0.23, "optB88-vdW": -0.22, "RPBE": -0.13, "range": "0.10 eV, 53% of their mean size (0.05 eV without RPBE)", "signs": "agree"}, "rates": {"about": "By transition-state theory, at kT/h over the highest in free energy of the top and the two sides, with no tunnelling, diffusion or count of equivalent paths. Where two fragments meet, a constant is per site, and is to be multiplied by both coverages. The adsorbate's atoms vibrate harmonically on a rigid slab, with imaginary modes and those under 50 cm⁻¹ raised to that, which understates the entropy of what is loosely bound.", "°C": [200, 300, 400], "forward": {"rev-vdW-DF2_zero_point_change_to_the_top_eV": -0.14, "rev-vdW-DF2_prefactor_over_the_top_at_300_°C_per_s": "7.4e+12", "log10_rate_constant_per_s": {"rev-vdW-DF2": [6.8, 7.9, 8.7], "r²SCAN+rVV10": [5.8, 7.0, 8.0], "optB88-vdW": [6.4, 7.5, 8.4], "RPBE": [6.4, 7.6, 8.4], "range": [1.0, 0.9, 0.7], "range_without_RPBE": [1.0, 0.9, 0.7]}}, "backward": {"rev-vdW-DF2_zero_point_change_to_the_top_eV": -0.02, "rev-vdW-DF2_prefactor_over_the_top_at_300_°C_per_s": "3.2e+12", "log10_rate_constant_per_s": {"rev-vdW-DF2": [3.2, 4.9, 6.0], "r²SCAN+rVV10": [1.7, 3.6, 4.9], "optB88-vdW": [2.4, 4.2, 5.4], "RPBE": [3.4, 5.0, 6.1], "range": [1.7, 1.4, 1.2], "range_without_RPBE": [1.5, 1.3, 1.1]}}}, "in_rev-vdW-DF2": {"apart": {"CH2CC*": "C to 2 Si and 1 Ta; C to 1 Si and 1 Ta; C to 2 Ta; H to 1 Ta", "CHCC*": "C to 1 Si and 2 Ta; C to 2 Ta; C to 1 Si and 1 Ta", "H*": "H to 1 Si and 1 Ta"}, "along_the_path": {"before": {"eV_against_the_top_on_the_structures_mesh": -0.69, "parting_C3–H4_Å": 1.13, "bonded": "C to 2 Si and 1 Ta; C to 1 Si and 1 Ta; C to 2 Ta; H to 1 Ta"}, "top": {"eV_against_the_top_on_the_structures_mesh": 0.0, "parting_C3–H4_Å": 1.64, "bonded": "C to 2 Si and 1 Ta; C to 1 Si and 1 Ta; C to 2 Ta; H to 1 Ta"}, "after": {"eV_against_the_top_on_the_structures_mesh": -0.39, "parting_C3–H4_Å": 2.38, "bonded": "C to 2 Si and 1 Ta; C to 1 Si and 1 Ta; C to 2 Ta; H to 1 Si and 1 Ta"}}, "at_the_top": {"bonds_to_the_slab_Å": {"C1–Si(s)": [1.89, 1.89], "C1–Ta(s)": [2.35], "C2–Si(s)": [1.89], "C2–Ta(s)": [2.26], "C3–Ta(s)": [2.36, 2.36], "H4–Ta(s)": [1.88]}, "own_bonds_Å": {"C1–C2": 1.43, "C2–C3": 1.47, "C3–H5": 1.1}, "bader_charge_e": -2.99, "bader_charges_e": {"C1": -1.52, "C2": -0.78, "C3": -0.48, "H4": -0.25, "H5": 0.04}, "work_function_eV": {"clean": 4.94, "with_it": 4.81}, "d_band_centre_of_the_bonded_atoms_when_clean_eV": 0.59, "largest_move_of_a_slab_atom_Å": 0.48, "wavenumbers_cm-1": "975i 340 356 444 476 574 622 718 778 891 1001 1061 1248 1532 2972", "structure_Å": "C1 0.00 0.00 0.32; C2 1.29 -0.60 0.46; C3 2.56 0.13 0.37; H4 3.33 -1.31 0.54; H5 2.78 0.96 1.07; Ta(s) 1.30 0.30 -1.61; Si(s) -1.39 -0.88 -0.60; Si(s) -0.30 1.86 0.13; Si(s) 1.83 -2.25 -0.27; Ta(s) 4.15 -0.83 -1.08"}}, "notes_on_the_results": {"doubts": ["CHCC* moves an atom of the slab by 1.01 Å, so it doesn't simply lie on the face as that was cut."]}, "run_times": ["a search for a fragment's poses with the learned potential PET-MAD (92 atoms): 528 s on 16 vCPUs (Intel Xeon).", "a search for a step's saddles with the learned potential PET-MAD (92 atoms): 741 s on 16 vCPUs (Intel Xeon).", "rev-vdW-DF2 search for a saddle and its ends in our DFT code, with the learned potential PET-MAD choosing the steps, 2 runs (92 atoms): 468 to 2,101 s each on 16 vCPUs (Intel Xeon).", "rev-vdW-DF2 relaxation of a slab in our DFT code (87 atoms): 36 s on 16 vCPUs (AMD EPYC).", "rev-vdW-DF2 single point on a slab in our DFT code, with a search for lower electronic states, 3 runs (87 to 92 atoms): 24 to 279 s each on 16 vCPUs (AMD EPYC).", "r²SCAN+rVV10 single point on a slab in our DFT code, with a search for lower electronic states, 2 runs (87 to 92 atoms): 109 to 165 s each on 16 vCPUs (AMD EPYC).", "optB88-vdW single point on a slab in our DFT code, with a search for lower electronic states, 2 runs (87 to 92 atoms): 45 to 220 s each on 16 vCPUs (AMD EPYC, Intel Xeon).", "RPBE single point on a slab in our DFT code, with a search for lower electronic states, 2 runs (87 to 92 atoms): 39 to 205 s each on 16 vCPUs (AMD EPYC, Intel Xeon).", "searches for saddles and their ends with a learned potential, and not DFT (92 atoms): 6 s on one shared H100.", "rev-vdW-DF2 force constants of an adsorbate by finite differences in our DFT code (92 atoms): 535 s on 16 vCPUs (AMD EPYC)."]}